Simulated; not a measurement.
{"formula": "PbAs2O6", "space_group": "P-31m", "property": "point defect", "of": {"defect": "C on O's site"}, "method": {"name": "r²SCAN supercell at one k-point, searched from several starting structures in PBEsol, relaxed in VASP, given its energies by single points in our DFT code, corrected for its size, and set against HSE06's band edges", "program": "VASP 6.6.1 for the supercells' structures, with our DFT code for their energies, our DFT code for the band edges and the permittivity, and pydefect 0.10.1 for the correction", "known_error": "Twenty-four acceptors' levels were 0.26 eV from measured ones on average, and mostly too deep; formation energies were 0.5 eV off for Schottky and Frenkel pairs, nearly all in halides, and a like calculation of neutral oxygen vacancies was 0.8 eV off. All those tests but the oxygen vacancies' had VASP's energies for the supercells, and not our DFT code's. The cells weren't relaxed again in our DFT code, which would usually change the energies only slightly. A capture's relaxation and emission peak are more sensitive to that."}, "notes": ["Charges from +2 to −2 were calculated, in a supercell of 72 atoms whose images lie 9.8 Å apart. There, at one mean-value k-point, away from Γ, VASP relaxed 19 defect structures with PBEsol, and then, with r²SCAN, the best at each charge that the defect held. A relaxation stops, often at its first step in the second functional, once it is predicted to gain under 4 meV more in the first or 8 meV in the second, and that gain is counted. One that runs out of steps may have up to 50 meV left. The size correction (after Kumagai and Oba) uses a static permittivity of 15 to 26 by axis.", "O₂ is taken as no richer than at 1000 K and 1 bar, and all else is at 0 K.", "The remaining notes are on the crystal's structure and ground state.", "The gap in r²SCAN is typically 20 to 30% too narrow, by our tests.", "With spin–orbit coupling a gap in r²SCAN is usually too narrow, so it needn't be nearer the real one than the gap without."], "values": {"host_band_gap_eV": 3.86, "stable_charges": [2, 0, -2], "transition_levels": [{"charges": "+2/0", "above_valence_band_eV": 1.71, "below_conduction_band_eV": 2.15}, {"charges": "0/-2", "above_valence_band_eV": 2.81, "below_conduction_band_eV": 1.05}], "formation_energy_with_fermi_level_at_valence_band_top_eV": {"+2": 1.88, "+1": 3.7, "0": 5.3, "-2": 10.91}, "formation_energy_with_fermi_level_in_mid_gap_eV": 5.3, "growth_for_these_energies": {"favours_the_defect": "most", "chemical_potentials_from_elements_at_0_K_eV": {"C": -1.26, "O": -1.52}, "in_equilibrium_with": ["solid Pb₃(AsO₄)₂ from the Materials Project", "solid As₂O₃ from the Materials Project", "solid PbCO₃ from the Materials Project"]}, "capture_of_a_carrier": {"charge_before": 2, "captures": "electron", "zero_phonon_line_eV": 2.04, "relaxation_energy_eV": null, "mean_phonon_energy_meV": null, "huang_rhys_factor": null, "classical_barrier_to_nonradiative_capture_eV": null, "emission_peak_if_radiative_eV": null, "emission_width_at_300_K_eV": null}}, "structure": {"cell": {"a": 4.889, "c": 5.528}, "sites": [["Pb", "1a", 0, 0, 0], ["As", "2d", "1/3", "2/3", 0.5], ["O", "6k", 0.3841, 0, 0.3127]], "relaxed_in": "r²SCAN", "starting_structure": "a calculated one from the Materials Project"}, "ground_state": {"method": "r²SCAN", "program": "our DFT code", "energy_above_hull_meV_per_atom": 0, "magnetic_order": "none"}, "notes_on_the_results": {"notes": ["Aligned by the mean electrostatic potential, HSE06's valence-band top lies 0.49 eV below r²SCAN's, and its conduction-band bottom 0.39 eV above r²SCAN's, whose gap is 2.99 eV with the supercell's settings. These values leave out spin–orbit coupling, which narrows the ground state's gap by 0.17 eV. Unless it is said below, a deep level stays put while those edges move, so its depth changes by that edge's shift.", "The formation energies and levels are from single points in our DFT code with r²SCAN, at the same k-point, on the structures that VASP relaxed: the perfect cell's and the defect's at charges of +2, +1, 0, −1 and −2, and also as the trapped hole distorts it. The elements' energies are our DFT code's too, as the chemical potentials are. The structures, the spins, the orbitals that decide which states count and the relaxation that follows a capture are VASP's. So are r²SCAN's own gap and band edges above, and the energy by which the perfect crystal traps a carrier, which therefore compares only roughly with the energies here.", "The level (+2/0) takes more than one electron at once (negative U), and there the charge +1 lies 0.11 eV higher. The level (0/−2) takes more than one electron at once (negative U), and there the charge −1 lies 0.29 eV higher with its hole self-trapped (and its self-interaction taken out).", "At a charge of −2, it has 2 As at 1.89 Å and 1 Pb at 2.32 Å, where O had 2 As at 1.84 Å, and lies 0.3 Å off the site. At a charge of 0, it has 1 O at 1.20 Å, where O had 2 As at 1.84 Å (of which 2 As are now 2.11 Å away), and lies 2.6 Å off the site, and one O atom has moved 1.4 Å away from the defect's site. At a charge of +2, it has 1 O at 1.19 Å and 2 As at 1.94 Å, where O had 2 As at 1.84 Å, and lies 2.0 Å off the site, and one O atom has moved 0.9 Å away from the defect's site.", "At a charge of +2 the defect can capture an electron from the conduction-band bottom, which frees 2.04 eV. The energy that the atoms then give to phonons is uncertain, since before they move the captured carrier may lie partly in a band, so it isn't given, and nor is what follows from it. Any error in HSE06's gap passes into these energies. This capture is at the level (+2/+1), 1.82 eV above the valence-band top and 2.04 eV below the conduction-band bottom. That isn't among the levels above, since the state at a charge of +1 misses being stable by 0.11 eV where it comes nearest. In that state, with one unpaired electron and 62% of the atoms' spin on one C and one O, it has 1 O at 1.24 Å and 2 As at 1.95 Å, where O had 2 As at 1.84 Å, and lies 2.2 Å off the site, and one O atom has moved 1.1 Å away from the defect's site. The electron is taken from its band's edge, though by this method it first traps itself in this crystal, by 0.31 eV, which would lower the zero-phonon line by as much.", "With the Fermi level at the valence-band top, the formation energy is 8.39 eV at a charge of −1. By these runs that charge is never stable.", "At a charge of 0 and +2 it has moved so far that it is really an interstitial beside a vacancy. Only the nearest neighbours are listed, so longer bonds may be left out. In such a compound of Pb, HSE06's gap may be too wide as well as too narrow, and the levels' depths err with it. The edges' error also passes into the formation energies of charged states, and of those with a shallow or localised carrier."]}, "run_times": {"this_property": ["Our DFT code, r²SCAN single point (9 atoms, 81 k-points): 6 s on 4 vCPUs (Intel Xeon).", "Our DFT code, HSE06 single point with band energies (9 atoms, 4×4×4 k-mesh, bands at 1 k-point): 9 s on 16 vCPUs (Intel Xeon).", "Our DFT code, r²SCAN single point with band energies (9 atoms, 6×6×6 k-mesh, bands at 4 k-points): 6 s on 4 vCPUs (Intel Xeon).", "Our DFT code, r²SCAN DFPT Γ-point phonons, permittivity and Born charges with their ground state (9 atoms, 81 k-points, further k-points of its own for the field's response): 8 s on 16 vCPUs (AMD EPYC).", "pydefect, finite-size charge corrections, 28 runs: 3 to 5 s each on 4 vCPUs, summing to 98 s.", "Our DFT code, r²SCAN single point, 7 runs (72 atoms, 1 k-point): from 17 s (charged cell) to 65 s (spin-polarised, charged cell) on 4 vCPUs (Intel Xeon), summing to 3.6 min.", "Our DFT code, r²SCAN single point with band energies (9 atoms, 6×6×6 k-mesh, bands at 18 k-points): 6 s on 4 vCPUs (Intel Xeon).", "Its runs, timed or not, include those on the perfect crystal, and any on an element, but not those behind its hull of competing phases."]}}